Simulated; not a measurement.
{"formula": "CdV2O6", "space_group": "C2/m", "property": "point defect", "of": {"defect": "Cl on O's site", "site": ["O", "4i", 0.3338, 0, 0.8706]}, "method": {"name": "HSE06 supercell at one k-point, with the atoms held where r²SCAN left them after a search in PBEsol, and corrected for its size", "program": "VASP 6.6.1, with our DFT code for the band gap and the permittivities, and pydefect 0.10.1 for the correction"}, "notes": ["Only the nearest neighbours are listed, so longer bonds may be left out.", "In such a compound of V, HSE06's gap may be too wide as well as too narrow, and the levels' depths err with it.", "The remaining notes are on the crystal's structure and ground state.", "In our tests on thirteen oxides of pentavalent V, the gap in r²SCAN was from 13% narrower than the measured one to 30% wider, and more often wider."], "caution": "Some of these results are doubtful; see the notes after them.", "structure": {"cell": {"a": 9.403, "b": 3.538, "c": 6.979, "beta": 112.48}, "sites": [["Cd", "2a", 0, 0, 0], ["V", "4i", 0.1863, 0, 0.6398], ["O", "4i", 0.0298, 0, 0.6976], ["O", "4i", 0.3051, 0, 0.4361], ["O", "4i", 0.3338, 0, 0.8706]], "relaxed_in": "r²SCAN", "starting_structure": "a measured one from the Crystallography Open Database"}, "values": {"host_band_gap_eV": 3.69, "stable_charges": [1, 0], "further_charges_may_be_stable": true, "transition_levels": [{"charges": "+1/0", "above_valence_band_eV": 2.15, "below_conduction_band_eV": 1.54}]}, "ground_state": {"method": "r²SCAN", "program": "our DFT code", "energy_above_hull_meV_per_atom": 0, "magnetic_order": "none"}, "notes_on_the_results": {"notes": ["Charges from +1 to −1 were calculated, in a supercell of 72 atoms whose images lie 9.9 Å apart. There, at one mean-value k-point, away from Γ, VASP relaxed eleven defect structures with PBEsol, and then, with r²SCAN, the best at each charge that the defect held. A relaxation stops, often at its first step in the second functional, once it is predicted to gain under 4 meV more in the first or 8 meV in the second, and that gain is counted. One that runs out of steps may have up to 50 meV left. The size correction (after Kumagai and Oba) uses a static permittivity of 9 to 27 by axis. Of three sites it is on the one that is lowest at a charge of +1, by 0.83 and 1.93 eV in PBEsol. Its other charges were started only there, and on another site its levels may differ.", "VASP then ran HSE06 on three of the defect's structures and on the perfect cell, with the atoms held. Those are the states that were stable in r²SCAN or might become so, and the hybrid hasn't tested any other charge. The valence-band top is the perfect cell's highest level, moved by r²SCAN's step from its k-point to the true top, and the gap of 3.7 eV is HSE06's by our DFT code.", "As the Fermi level rises through the gap, the defect's charge goes from +1 to 0. (+1/0) lies 2.15 eV above the valence-band top and 1.54 eV below the conduction-band bottom. No negative state was found to be stable in the gap.", "Counting from the valence-band top, the study from r²SCAN's energies, in the same gap, has (+1/0) at 2.36 eV.", "At a charge of +1, it has 1 V at 2.45 Å, 2 Cd at 2.51 Å and 3 O at 2.76 to 2.93 Å, where O had 1 V at 1.68 Å, 2 Cd at 2.30 Å and 3 O at 2.64 to 2.70 Å, and lies 0.4 Å off the site. At a charge of 0, with one unpaired electron and 66% of the atoms' spin on one V, it has 1 V at 2.41 Å, 2 Cd at 2.51 Å and 2 O at 2.77 to 2.93 Å, where O had 1 V at 1.68 Å, 2 Cd at 2.30 Å and 2 O at 2.64 to 2.70 Å, and lies 0.4 Å off the site.", "At a charge of 0, HSE06 leaves a force of 0.9 eV/Å, net of any in the perfect cell, on an atom, so that state might gain up to some tenths of an eV by relaxing.", "At a charge of −1 the extra electrons spread widely from each of the search's usual starting structures that settled in PBEsol, whose conduction band lies too low. So three distorted starting structures were relaxed again at a k-point where that band lies 0.07 eV higher. None gave a settled structure with those electrons localised in the gap. A DX centre isn't ruled out.", "Another form of this crystal is 1 meV per atom lower, so this one may be unstable to a distortion that this supercell can't hold."], "on_the_method": {"known_error": "Twenty donors' levels were 0.13 eV from measured ones on average, but the eight deeper than 0.1 eV were 0.3 off and the worst 1.2."}}, "run_times": {"this_property": ["Our DFT code, r²SCAN single point (9 atoms, 100 k-points): 6 s on 4 vCPUs (Intel Xeon 6975P-C).", "Our DFT code, HSE06 single point with band energies (9 atoms, 100 k-points, bands at 6 k-points): 36 s on 16 vCPUs (AMD EPYC).", "Our DFT code, r²SCAN single point with band energies (9 atoms, 225 k-points, bands at 4 k-points): 15 s on 4 vCPUs (Intel Xeon Platinum 8259CL).", "Our DFT code, r²SCAN DFPT Γ-point phonons, permittivity and Born charges with their ground state (9 atoms, 144 k-points, further k-points of its own for the field's response): 14 s on 16 vCPUs (AMD EPYC).", "pydefect, finite-size charge corrections, 14 runs: 2 to 4 s each on 4 vCPUs (AMD EPYC), summing to 32 s.", "Its runs, timed or not, include those on the perfect crystal, and the semilocal search for the defect's structures."]}}